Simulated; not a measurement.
{"material": "Pt(001) on CaO(110) (rock salt structure)", "family": "metal films on oxides and halides", "design": {"metal": "Pt(001)", "substrate": "CaO(110)"}, "interface": "Pt(001) on CaO(110) (rock salt structure)", "metal_structure": "fcc", "model": "A clean film on a clean face, at 0 K. It is strained to a common cell with at least six of its atoms to a layer, and never to a smaller one or a multiple of that, even where the two lattices match, so it usually meets the face at many different sites. The work of adhesion is the work to part them, or twice the metal's surface energy if that is less. The contact angle follows from it by the Young–Dupré equation.", "method": "r²SCAN+rVV10 with PAW at 450 eV, in the DFT code. The learned potential PET-MAD searched for the face's reconstruction and the film's placing, and DFT relaxed the lowest that it found, with the ceramic's lower half held and the film's outer layers rigid. There is no dipole correction. Each material's crystal and surface energy, and an insulator's band edges, were calculated once beforehand, and aren't among this design's timed runs.", "check_against_measurements": {"summary": "The work of adhesion was compared with published wetting, mostly read at second hand (Harding 1970, Ogino 1973, Li 1992, Gladkikh 2015, and others). Nearly all is of liquid drops, whose works were divided by 0.78, the median ratio of the liquids' measured tensions to the calculated surface energies. On 46 pairs, changes were 0.73 J/m² off, against 0.84 for predicting none, but changes of substrate alone were no better than predicting none, and Fe, Co and Ni on silica came out about 1 J/m² too low. So the least change is supported only for a change of metal. A single contact angle, fitted to all pairs, does better, at 0.60. Pairs that reacted in the laboratory were left out, though some are allowed here, such as Ti on MgO. The angle was not scored, and the height and the barrier are unchecked. Three pairs that were found later, on Y₂O₃ and BaTiO₃, were missed by 0.4 to 0.6 J/m², and leave those figures nearly as they are. Only 16 of the listed crystals were compared, so the rest are unchecked, as are films of Sb, Bi and compounds.", "properties": {"work of adhesion": {"bar": "missed, with an error in a change of 0.73 J/m² where at most 0.45 was allowed, and 73% of signs right where 80% were needed", "least_change_taken_as_resolved": "0.8 J/m²"}}, "failed": {"a work of adhesion's change between two substrates": "an error in a change of 0.68 J/m², against a bar of 0.45 and 0.60 for predicting no change"}}, "work_of_adhesion_J_per_m2": 2.12, "work_to_part_J_per_m2": 2.12, "work_to_part_before_sides_relax_J_per_m2": 2.48, "work_to_part_by_PET_MAD_J_per_m2": 1.61, "given_back_as_sides_relax_J_per_m2": {"film": 0.29, "ceramic": 0.08}, "contact_angle_degrees": 99, "metal_surface_energy_J_per_m2": 2.5, "ceramic_surface_energy_mean_of_both_faces_J_per_m2": 1.89, "first_layer_above_highest_ceramic_atom_angstrom": 2.23, "first_layer_to_nearest_ceramic_atom": {"Pt–Ca": {"least_angstrom": 2.79, "mean_angstrom": 2.88, "film_atoms": 15, "film_atoms_near_the_least": 15, "near_means_within_angstrom": 0.35}, "Pt–O": {"least_angstrom": 2.11, "mean_angstrom": 2.79, "film_atoms": 15, "film_atoms_near_the_least": 7, "near_means_within_angstrom": 0.35}}, "in_the_top_angstrom_of_a_cell_of_the_bare_face": "1 Ca and 1 O", "area_angstrom2": 113.1, "film_principal_strains": [-0.0059, -0.0159], "angle_as_laid_between_film_shortest_in_plane_bond_and_face_shortest_repeat_degrees": 35.3, "k_mesh": [3, 2, 1], "electron_barrier_with_HSE06_edges_eV": 2.68, "ceramic_HSE06_gap_on_its_mesh_eV": 5.31, "barrier_range_over_the_middle_atoms_eV": 0.5, "barrier_definition": "The bulk's HSE06 conduction edge, lined up on the electrostatic potential at the slab's middle atoms, less the slab's r²SCAN+rVV10 Fermi level. The range is the span of those atoms' line-ups. That span is between single sites of a thin, relaxed slab, and isn't the mean's error. In 173 test designs the innermost atoms alone moved the mean by at most about 0.25 eV.", "bulk_HSE06_and_r2SCAN_edges_seconds_on_16_CPUs": 8, "structure_relaxed_by_PET_MAD": {"cell_angstrom": [[-6.76, 4.78, 0.0], [-10.139, -9.559, 0.0], [0.0, 0.0, 25.925]], "elements": ["Ca", "Ca", "Ca", "Ca", "Ca", "Ca", "Ca", "O", "O", "O", "O", "O", "O", "O", "Ca", "Ca", "Ca", "Ca", "Ca", "Ca", "Ca", "O", "O", "O", "O", "O", "O", "O", "Ca", "Ca", "Ca", "Ca", "Ca", "Ca", "Ca", "O", "O", "O", "O", "O", "O", "O", "Ca", "Ca", "Ca", "Ca", "Ca", "Ca", "Ca", "O", "O", "O", "O", "O", "O", "O", "Ca", "Ca", "Ca", "Ca", "Ca", "Ca", "Ca", "O", "O", "O", "O", "O", "O", "O", "Pt", "Pt", "Pt", "Pt", "Pt", "Pt", "Pt", "Pt", "Pt", "Pt", "Pt", "Pt", "Pt", "Pt", "Pt", "Pt", "Pt", "Pt", "Pt", "Pt", "Pt", "Pt", "Pt", "Pt", "Pt", "Pt", "Pt", "Pt", "Pt", "Pt", "Pt", "Pt", "Pt", "Pt", "Pt", "Pt", "Pt", "Pt", "Pt", "Pt", "Pt", "Pt", "Pt", "Pt", "Pt", "Pt", "Pt", "Pt", "Pt", "Pt", "Pt", "Pt", "Pt", "Pt", "Pt", "Pt", "Pt", "Pt", "Pt", "Pt"], "positions_angstrom": [[-11.832, -2.389, 5.5], [-8.452, -2.389, 5.5], [-8.452, 2.391, 5.5], [-5.073, -2.389, 5.5], [-5.073, 2.391, 5.5], [-11.832, -7.169, 5.5], [-8.452, -7.169, 5.5], [-11.828, -4.781, 5.531], [-8.449, -4.781, 5.531], [-8.449, -0.001, 5.531], [-11.828, -0.001, 5.531], [-5.069, -0.001, 5.531], [-1.689, -0.001, 5.531], [-15.208, -4.781, 5.531], [-13.518, -4.781, 7.042], [-10.138, -4.781, 7.042], [-10.138, -0.002, 7.042], [-6.759, -4.781, 7.042], [-6.759, -0.002, 7.042], [-3.379, -0.002, 7.042], [-6.759, 4.778, 7.042], [-13.52, -2.39, 7.043], [-10.14, -2.39, 7.043], [-3.38, -2.39, 7.043], [-6.76, -2.39, 7.043], [-6.76, 2.39, 7.043], [-3.38, 2.39, 7.043], [-10.14, -7.17, 7.043], [-11.829, -2.39, 8.796], [-8.45, -2.39, 8.796], [-8.45, 2.39, 8.796], [-5.07, -2.39, 8.796], [-5.07, 2.39, 8.796], [-11.829, -7.17, 8.796], [-8.45, -7.17, 8.796], [-11.829, -4.78, 8.796], [-8.45, -4.78, 8.796], [-8.45, -0.0, 8.796], [-5.07, -4.78, 8.796], [-5.07, -0.0, 8.796], [-1.69, -0.0, 8.796], [-15.209, -4.78, 8.796], [-13.51, -4.775, 10.493], [-10.16, -4.798, 10.48], [-10.149, -0.004, 10.492], [-6.742, -4.761, 10.477], [-6.805, -0.014, 10.526], [-3.38, 0.0, 10.492], [-16.853, -4.766, 10.526], [-13.494, -2.364, 10.458], [-10.167, -2.415, 10.458], [-3.36, -2.379, 10.474], [-6.765, -2.381, 10.451], [-6.761, 2.39, 10.51], [-3.402, 2.381, 10.475], [-10.137, -7.175, 10.451], [-11.83, -2.388, 12.09], [-8.47, -2.49, 12.091], [-8.449, 2.401, 12.133], [-5.075, -2.323, 12.098], [-5.07, 2.382, 12.131], [-11.826, -7.237, 12.1], [-8.432, -7.07, 12.089], [-11.84, -4.888, 12.08], [-8.452, -4.78, 12.079], [-8.565, -0.161, 12.144], [-11.827, 0.107, 12.075], [-5.111, 0.006, 12.099], [-1.654, -0.005, 12.1], [-15.11, -4.623, 12.137], [-16.168, -6.1, 14.62], [-18.451, -4.626, 14.178], [-20.077, -6.807, 14.538], [-21.787, -9.122, 14.117], [-23.249, -11.306, 14.528], [-24.63, -13.704, 14.12], [-20.494, -2.76, 14.539], [-22.124, -4.937, 14.176], [-23.79, -7.256, 14.527], [-25.352, -9.564, 14.172], [-26.924, -11.866, 14.528], [-17.648, -8.254, 14.622], [-19.341, -10.194, 14.122], [-27.454, -7.828, 14.526], [-28.941, -9.996, 14.122], [-14.163, -5.71, 16.462], [-16.464, -4.146, 16.446], [-18.082, -6.346, 16.487], [-19.642, -8.636, 16.466], [-21.171, -10.798, 16.397], [-22.767, -13.109, 16.403], [-18.675, -2.536, 16.444], [-20.283, -4.786, 16.405], [-21.893, -7.039, 16.444], [-23.466, -9.27, 16.402], [-25.041, -11.502, 16.458], [-22.484, -3.225, 16.485], [-24.102, -5.425, 16.448], [-25.662, -7.634, 16.459], [-27.236, -9.863, 16.403], [-16.11, -6.061, 18.462], [-18.363, -4.468, 18.462], [-19.94, -6.698, 18.462], [-21.518, -8.929, 18.462], [-23.095, -11.16, 18.462], [-24.672, -13.39, 18.462], [-20.616, -2.875, 18.462], [-22.194, -5.105, 18.462], [-23.771, -7.336, 18.462], [-25.348, -9.566, 18.462], [-26.925, -11.797, 18.462], [-17.687, -8.292, 18.462], [-19.264, -10.522, 18.462], [-27.601, -7.973, 18.462], [-29.179, -10.204, 18.462], [-14.195, -5.742, 20.425], [-16.448, -4.149, 20.425], [-18.025, -6.38, 20.425], [-19.602, -8.61, 20.425], [-21.18, -10.841, 20.425], [-22.757, -13.071, 20.425], [-18.701, -2.556, 20.425], [-20.278, -4.786, 20.425], [-21.856, -7.017, 20.425], [-23.433, -9.248, 20.425], [-25.01, -11.478, 20.425], [-22.532, -3.193, 20.425], [-24.109, -5.424, 20.425], [-25.686, -7.654, 20.425], [-27.263, -9.885, 20.425]]}, "structure_relaxed_by_DFT": {"cell_angstrom": [[-6.76, 4.78, 0.0], [-10.139, -9.559, 0.0], [0.0, 0.0, 25.925]], "elements": ["Ca", "Ca", "Ca", "Ca", "Ca", "Ca", "Ca", "O", "O", "O", "O", "O", "O", "O", "Ca", "Ca", "Ca", "Ca", "Ca", "Ca", "Ca", "O", "O", "O", "O", "O", "O", "O", "Ca", "Ca", "Ca", "Ca", "Ca", "Ca", "Ca", "O", "O", "O", "O", "O", "O", "O", "Ca", "Ca", "Ca", "Ca", "Ca", "Ca", "Ca", "O", "O", "O", "O", "O", "O", "O", "Ca", "Ca", "Ca", "Ca", "Ca", "Ca", "Ca", "O", "O", "O", "O", "O", "O", "O", "Pt", "Pt", "Pt", "Pt", "Pt", "Pt", "Pt", "Pt", "Pt", "Pt", "Pt", "Pt", "Pt", "Pt", "Pt", "Pt", "Pt", "Pt", "Pt", "Pt", "Pt", "Pt", "Pt", "Pt", "Pt", "Pt", "Pt", "Pt", "Pt", "Pt", "Pt", "Pt", "Pt", "Pt", "Pt", "Pt", "Pt", "Pt", "Pt", "Pt", "Pt", "Pt", "Pt", "Pt", "Pt", "Pt", "Pt", "Pt", "Pt", "Pt", "Pt", "Pt", "Pt", "Pt", "Pt", "Pt", "Pt", "Pt", "Pt", "Pt"], "positions_angstrom": [[-11.832, -2.389, 5.5], [-8.452, -2.389, 5.5], [-8.452, 2.391, 5.5], [-5.073, -2.389, 5.5], [-5.073, 2.391, 5.5], [-11.832, -7.169, 5.5], [-8.452, -7.169, 5.5], [-11.828, -4.781, 5.531], [-8.449, -4.781, 5.531], [-8.449, -0.001, 5.531], [-11.828, -0.001, 5.531], [-5.069, -0.001, 5.531], [-1.689, -0.001, 5.531], [-15.208, -4.781, 5.531], [-13.518, -4.781, 7.042], [-10.138, -4.781, 7.042], [-10.138, -0.002, 7.042], [-6.759, -4.781, 7.042], [-6.759, -0.002, 7.042], [-3.379, -0.002, 7.042], [-6.759, 4.778, 7.042], [-13.52, -2.39, 7.043], [-10.14, -2.39, 7.043], [-3.38, -2.39, 7.043], [-6.76, -2.39, 7.043], [-6.76, 2.39, 7.043], [-3.38, 2.39, 7.043], [-10.14, -7.17, 7.043], [-11.829, -2.39, 8.796], [-8.45, -2.39, 8.796], [-8.45, 2.39, 8.796], [-5.07, -2.39, 8.796], [-5.07, 2.39, 8.796], [-11.829, -7.17, 8.796], [-8.45, -7.17, 8.796], [-11.829, -4.78, 8.796], [-8.45, -4.78, 8.796], [-8.45, 0.0, 8.796], [-5.07, -4.78, 8.796], [-5.07, 0.0, 8.796], [-1.69, 0.0, 8.796], [-15.209, -4.78, 8.796], [-13.514, -4.774, 10.482], [-10.167, -4.798, 10.469], [-10.145, -0.006, 10.481], [-6.734, -4.762, 10.468], [-6.805, -0.018, 10.507], [-3.38, -0.0, 10.476], [-16.855, -4.762, 10.507], [-13.494, -2.361, 10.46], [-10.164, -2.42, 10.459], [-3.361, -2.38, 10.474], [-6.76, -2.389, 10.454], [-6.76, 2.39, 10.503], [-3.399, 2.379, 10.475], [-10.14, -7.171, 10.454], [-11.829, -2.39, 12.07], [-8.46, -2.496, 12.058], [-8.449, 2.395, 12.098], [-5.068, -2.331, 12.078], [-5.071, 2.384, 12.098], [-11.831, -7.23, 12.08], [-8.439, -7.063, 12.058], [-11.865, -4.881, 12.071], [-8.451, -4.78, 12.052], [-8.562, -0.161, 12.116], [-11.796, 0.099, 12.068], [-5.116, 0.004, 12.066], [-1.645, -0.006, 12.067], [-15.101, -4.618, 12.116], [-16.151, -6.095, 14.569], [-18.437, -4.574, 14.163], [-20.012, -6.78, 14.522], [-21.689, -9.071, 14.124], [-23.172, -11.263, 14.527], [-24.679, -13.592, 14.127], [-20.549, -2.789, 14.521], [-22.121, -4.992, 14.16], [-23.772, -7.28, 14.506], [-25.335, -9.561, 14.169], [-26.927, -11.837, 14.507], [-17.652, -8.256, 14.568], [-19.277, -10.306, 14.126], [-27.515, -7.876, 14.524], [-29.025, -10.05, 14.127], [-14.163, -5.7, 16.404], [-16.467, -4.15, 16.392], [-18.063, -6.347, 16.444], [-19.642, -8.65, 16.403], [-21.158, -10.797, 16.377], [-22.781, -13.118, 16.381], [-18.687, -2.542, 16.382], [-20.281, -4.785, 16.367], [-21.876, -7.027, 16.383], [-23.452, -9.261, 16.37], [-25.035, -11.496, 16.39], [-22.5, -3.225, 16.444], [-24.099, -5.418, 16.395], [-25.664, -7.635, 16.392], [-27.248, -9.868, 16.371], [-16.114, -6.06, 18.375], [-18.368, -4.467, 18.375], [-19.945, -6.698, 18.375], [-21.522, -8.928, 18.375], [-23.099, -11.159, 18.375], [-24.676, -13.39, 18.375], [-20.621, -2.874, 18.375], [-22.198, -5.105, 18.375], [-23.775, -7.335, 18.375], [-25.352, -9.566, 18.375], [-26.93, -11.796, 18.375], [-17.692, -8.291, 18.375], [-19.269, -10.522, 18.375], [-27.606, -7.972, 18.375], [-29.183, -10.203, 18.375], [-14.199, -5.742, 20.338], [-16.452, -4.149, 20.338], [-18.03, -6.379, 20.338], [-19.607, -8.61, 20.338], [-21.184, -10.84, 20.338], [-22.761, -13.071, 20.338], [-18.705, -2.555, 20.338], [-20.283, -4.786, 20.338], [-21.86, -7.016, 20.338], [-23.437, -9.247, 20.338], [-25.014, -11.478, 20.338], [-22.536, -3.193, 20.338], [-24.113, -5.423, 20.338], [-25.69, -7.654, 20.338], [-27.268, -9.884, 20.338]]}, "run_times": ["search of a film's placings with PET-MAD (130 atoms): 84 s on 16 vCPUs (Intel Xeon).", "r²SCAN+rVV10 relaxation of a slab, 5 runs (60 to 130 atoms): 27 to 561 s each on 16 vCPUs (AMD EPYC, Intel Xeon).", "r²SCAN+rVV10 levels of a slab (130 atoms): 147 s on 16 vCPUs (AMD EPYC)."]}